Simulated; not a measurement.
{"formula": "La2BiSbTe2", "space_group": "P-4m2", "property": "band gap", "method": {"name": "HSE06, without phonons or spin–orbit coupling, but for the values that name the coupling", "program": "dft", "known_error": "In our tests HSE06 closed several narrow gaps, of up to 0.3 eV, and an optical one of 0.75 eV. A zero can also be false where the real crystal has a lower symmetry."}, "notes": ["The calculation keeps the crystal's symmetry, so it could miss a gap that needs orbitals or charges to order, or atoms to pair."], "structure": {"cell": {"a": 4.44, "c": 9.699}, "sites": [["La", "2g", 0, 0.5, 0.2824], ["Bi", "1a", 0, 0, 0], ["Sb", "1b", 0.5, 0.5, 0], ["Te", "2g", 0, 0.5, 0.6275]], "relaxed_in": "r²SCAN+rVV10", "starting_structure": "a calculated one from the Open Quantum Materials Database"}, "values": {"band_gap_eV": 0.0, "band_gap_with_spin_orbit_eV": 0.0}, "ground_state": {"method": "r²SCAN+rVV10", "program": "dft", "energy_above_hull_meV_per_atom": 0, "band_gap_eV": 0.0, "band_gap_with_spin_orbit_eV": 0.0, "magnetic_order": "none"}, "notes_on_the_results": {"notes": ["The valence and conduction bands overlap, by at least 0.25 eV.", "When HSE06 is made self-consistent with spin–orbit coupling, any gap is still under 0.05 eV."]}, "run_times": {"this_property": ["HSE06 single point with band energies (6 atoms, 72 k-points, bands at 9 k-points): 16 s on 16 vCPUs (AMD EPYC).", "HSE06+SOC single point with band energies (6 atoms, 72 k-points, bands at 3 k-points): 3.9 min on 16 vCPUs (Intel Xeon).", "Together these used 66 vCPU-minutes."]}}